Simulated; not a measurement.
{"formula": "Al2SiO5", "space_group": "Pnnm", "property": "point defect", "of": {"defect": "interstitial Al"}, "method": {"name": "HSE06 supercell at one k-point, with the atoms held where r²SCAN left them after a search in PBEsol, and corrected for its size", "program": "VASP 6.6.1, with our DFT code for the band gap and the permittivities, and pydefect 0.10.1 for the correction", "known_error": "This sort of defect wasn't checked systematically, but donors' levels deeper than 0.1 eV were 0.3 eV from measured ones on average, and anion vacancies' 0.5 eV."}, "notes": ["Charges from +3 to +1 were calculated, in a supercell of 64 atoms whose images lie 9.6 Å apart. There, at one mean-value k-point, away from Γ, VASP relaxed eight defect structures with PBEsol, and then, with r²SCAN, the best at each charge that the defect held. A relaxation stops, often at its first step in the second functional, once it is predicted to gain under 4 meV more in the first or 8 meV in the second, and that gain is counted. One that runs out of steps may have up to 50 meV left. The size correction (after Kumagai and Oba) uses a static permittivity of 5.4 to 8.6 by axis.", "Each charge's spin was chosen at a k-point that splits degenerate levels, and in PBEsol unless another came close there, so a higher one may be the true one. Only its likeliest places were calculated, so a lower one may have been missed. Only the nearest neighbours are listed, so longer bonds may be left out.", "The remaining notes are on the crystal's structure and ground state.", "The gap in r²SCAN is typically 20 to 30% too narrow, by our tests."], "caution": "Some of these results are doubtful; see the notes after them.", "structure": {"cell": {"a": 7.791, "b": 7.897, "c": 5.558}, "sites": [["Al", "4e", 0, 0, 0.2418], ["Al", "4g", 0.1297, 0.3612, 0], ["Si", "4g", 0.2462, 0.7484, 0], ["O", "4g", 0.0773, 0.1371, 0], ["O", "4g", 0.1029, 0.5999, 0], ["O", "4g", 0.4247, 0.6376, 0], ["O", "8h", 0.2298, 0.8666, 0.2396]], "relaxed_in": "r²SCAN", "starting_structure": "a measured one from the Crystallography Open Database"}, "values": {"host_band_gap_eV": 6.83, "stable_charges": [3, 2, 1, 0], "further_charges_may_be_stable": true, "transition_levels": [{"charges": "+3/+2", "above_valence_band_eV": 2.32, "below_conduction_band_eV": 4.51}, {"charges": "+2/+1", "above_valence_band_eV": 3.37, "below_conduction_band_eV": 3.45}, {"charges": "+1/0", "above_valence_band_eV": null, "below_conduction_band_eV": null}]}, "ground_state": {"method": "r²SCAN", "program": "our DFT code", "energy_above_hull_meV_per_atom": 0, "magnetic_order": "none"}, "notes_on_the_results": {"notes": ["VASP then ran HSE06 on three of the defect's structures and on the perfect cell, with the atoms held. Those are the states that were stable in r²SCAN or might become so, and the hybrid hasn't tested any other charge. The valence-band top is the perfect cell's highest level, moved by r²SCAN's step from its k-point to the true top, and the gap of 6.8 eV is HSE06's by our DFT code.", "As the Fermi level rises through the gap, the defect's charge goes from +3 to +2, then +1, then 0. (+3/+2) lies 2.32 eV above the valence-band top and 4.51 eV below the conduction-band bottom. (+2/+1) lies 3.37 eV above the valence-band top and 3.45 eV below the conduction-band bottom. (+1/0) isn't settled: at a charge of 0, its electron might trap itself in so polar a crystal, and no distortion that would trap it was calculated. It isn't known whether the defect can turn negative.", "Counting from the valence-band top, the study from r²SCAN's energies, in the same gap, has (+3/+2) at 2.28 eV; (+2/+1) at 3.58 eV; (+1/0) not settled.", "At a charge of +3, it has 4 O at 1.77 to 1.87 Å, and one O atom has moved 0.8 Å towards it. At a charge of +2, with one unpaired electron and 62% of the atoms' spin on one Al, it has 3 O at 1.83 to 1.94 Å. At a charge of +1, it has 3 O at 2.03 to 2.25 Å.", "HSE06 often makes so wide a gap too narrow, by a few tenths of an eV or, in the widest, by over 2 eV, so levels may lie further from one edge or both than is given, and one just inside the true gap may be missed.", "Another form of this crystal is 2 meV per atom lower, so this one may be unstable to a distortion that this supercell can't hold."]}, "run_times": {"this_property": ["Our DFT code, r²SCAN single point (32 atoms, 24 k-points): 11 s on 4 vCPUs (AMD EPYC).", "Our DFT code, HSE06 single point (32 atoms, 16 k-points): 43 s on 16 vCPUs (AMD EPYC).", "Our DFT code, r²SCAN single point with band energies (32 atoms, 54 k-points, bands at 4 k-points): 16 s on 4 vCPUs (AMD EPYC).", "Our DFT code, r²SCAN DFPT Γ-point phonons, permittivity and Born charges with their ground state (32 atoms, 24 k-points, further k-points of its own for the field's response): 50 s on 16 vCPUs (AMD EPYC).", "pydefect, finite-size charge corrections, 14 runs: 2 to 3 s each on 4 vCPUs (AMD EPYC), summing to 32 s.", "Its runs, timed or not, include those on the perfect crystal, and the semilocal search for the defect's structures."]}}